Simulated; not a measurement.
{"formula": "WSi2", "space_group": "I4/mmm", "property": "the elastic constants, and the bulk, shear and Young's moduli", "method": {"name": "small strains, starting from the crystal as relaxed in SCAN", "program": "VASP 6.6.1", "run_in": "SCAN", "as_run": ["VASP strained the relaxed crystal, in SCAN."], "in_general": "The cell is strained slightly along each independent direction, its atoms are relaxed, and the elastic constants are read from the stresses, in the ground state's own method and magnetic order. The moduli are Hill's means for a dense polycrystal at 0 K. They say how a perfect crystal gives at first, and nothing of when it yields or breaks. Our DFT code, VASP or ABINIT gives the forces and stresses, and our own scripts fit the constants to them. Outside our DFT code they also relax the atoms, and they correct VASP's stress for its cutoff."}, "notes": ["VASP strained the relaxed crystal, in SCAN."], "structure": {"cell": {"a": 3.198, "c": 7.804}, "sites": [["W", "2a", 0, 0, 0], ["Si", "4e", 0, 0, 0.3351]], "relaxed_in": "SCAN", "starting_structure": "a measured one from the Crystallography Open Database"}, "values": {"bulk_modulus_in_GPa": 235, "shear_modulus_in_GPa": 199, "Young's_modulus_in_GPa": 465}, "notes_on_the_results": {"notes": ["Elastic constants in GPa (atoms relaxed under strains of about 2%, x along a and y in the plane of a and b): C₁₁ = 454, C₁₂ = 118, C₁₃ = 99.6, C₃₃ = 578, C₄₄ = 204, C₆₆ = 202.", "A polycrystal, by Hill's mean: bulk modulus 235 GPa, shear modulus 199 GPa, Young's modulus 465 GPa, Poisson's ratio 0.17."]}, "run_times": {"this_calculation": ["The learned potential PET-OMat, finite-difference Hessian to precondition DFT's relaxation, 4 runs (3 atoms): 7 to 9 s each on 4 vCPUs (AMD EPYC), summing to 32 s.", "VASP, SCAN relaxation in a fixed cell for the elastic constants, 2 runs (3 atoms, 23×23×23 k-mesh, 3 steps): 25 to 36 min each on 32 vCPUs (Intel Xeon).", "VASP, SCAN relaxation in a fixed cell for the elastic constants, 2 runs (3 atoms, 23×23×23 k-mesh): 16 min (3 steps) and 19 min (2 steps) on 16 vCPUs.", "Together these used 42 vCPU-hours."]}}